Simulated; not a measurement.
{"material": "P-3m1 Ta₂C(01-11) on Pmn2₁ TaIrTe₄(001)", "family": "joints between two conductors", "design": {"substrate": "TaIrTe4", "film": "Ta2C", "fit": 1}, "method": "One abrupt interface between two stoichiometric slabs in vacuum, at 0 K, with the film strained to the substrate. Indices are on the axes of each space group's standard setting. Each crystal was relaxed beforehand in r²SCAN+rVV10 in VASP. The learned potential PET-MAD ranked its faces and endings, and with D3 chose the arrangement, and but for magnetic metals and some other magnets set the film's thinning and inner displacements and each slab's far face, which DFT holds as they are. r²SCAN+rVV10 in our DFT code (PAW, 480 eV, dipole correction) relaxed up to 6 Å on each side of the interface, and the same atoms of each slab alone, for up to three pairs of endings. The values are those of the pair with the highest work of separation less the cost of its two cuts, which is the potential's less what the bare slabs gain in DFT.", "check_against_measurements": {"summary": "The works were compared with published values for 30 pairs. The 6 pairs of solid elements, whose values rest on estimated surface energies, were 0.27 J/m² off (root mean square), but the 24 of a metal on a carbide, nitride or boride, mostly measured as liquid drops and then raised by 28% (the median by which the solid metals' calculated surface energies exceed their liquids' measured surface tensions), were 1.3 J/m² too high on average, and their differences hardly beat predicting none (1.15 against 1.26 J/m²). The work functions of 41 faces, nearly all of elements, were 0.31 eV off, and 0.11 eV too low on average. Works between other compounds, and the distance, are unchecked. About a fifth of the library was added after this comparison: most of its magnets, ordered alloys and semimetals, every crystal of over 24 atoms, and those with Pr, Nd or a noble gas.", "properties": {"work of separation": {"bar": "missed, with an error in a change of 1.18 J/m², against a bar of 0.45 and 1.44 for predicting no change", "least_change_taken_as_resolved": "1.45 J/m²"}, "contact potential": {"bar": "missed, with an error in a change of 0.41 eV, against a bar of 0.30 and 0.82 for predicting no change", "least_change_taken_as_resolved": "0.45 eV"}}}, "warnings": ["Nothing tests how far the two crystals would react in time, or whether this interface could be grown. Other faces, endings or oxygen contents can give very different values."], "caution": "Some of these results are doubtful; see the notes after them.", "substrate": {"formula": "TaIrTe4", "space_group": "Pmn2_1", "lattice_lengths_A": [3.817, 12.539, 13.399], "face": "(001)", "cells_in_the_ending": 1, "outer_planes_before_relaxing": "Te₂, Te₂ at 0.6 Å, Ta₂Ir₂ at 2.0 Å", "on_the_relaxed_bare_face": "each element's outermost atom lies at a depth of 0.0 Å for Te, 1.9 Å for Ta and 1.9 Å for Ir", "bare_work_function_eV": 4.57}, "film": {"formula": "Ta2C", "space_group": "P-3m1", "lattice_lengths_A": [3.103, 3.103, 4.935], "face": "(01-11)", "cells_in_the_ending": 1, "outer_planes_before_relaxing": "TaC, Ta at 0.4 Å, TaC at 2.5 Å, Ta at 2.7 Å", "on_the_relaxed_bare_face": "each element's outermost atom lies at a depth of 0.0 Å for C and 0.1 Å for Ta", "note": "The lattice lengths are the unstrained crystal's, and the bare levels the strained film's.", "bare_work_function_eV": 4.56}, "fit": "8 cells of Ta₂C(01-11) on 3 of TaIrTe₄(001), with [01-1-2] along [100], in 143.6 Å² and 192 atoms; the film is strained by +1.9% and +1.0% in the plane and −0.9% along its normal", "values": {"work_of_separation_J_per_m2": 1.13, "shortest_distance_across_A": 2.79, "contact_potential_eV": -0.01}, "standard_errors": {"contact_potential_eV": 0.07}, "definitions": {"work_of_separation_J_per_m2": "The energy to part the interface into two relaxed slabs, with the film still strained.", "shortest_distance_across_A": "The shortest distance between an atom of the substrate and one of the film.", "contact_potential_eV": "The film's work function less the substrate's, on the bare faces that join.", "standard_errors": "Rough allowances for tied endings, a field in a slab, charge in r²SCAN's bands or a semimetal's gap on the k-mesh. They aren't statistical, and leave out the method's own error."}, "search": ["the learned potential PET-MAD, with D3's dispersion, relaxed 32 placings, and has a work of separation of 1.33 J/m² for this one", "TaIrTe₄ ends, before relaxing and in one cell of its face, in Te₂, Te₂ at 0.6 Å, Ta₂Ir₂ at 2.0 Å", "Ta₂C ends, before relaxing and in one cell of its face, in TaC, Ta at 0.4 Å, TaC at 2.5 Å, Ta at 2.7 Å"], "other_endings": [], "bonding": "shortest distance across 2.79 Å (Ta–Te, the film's atom first); contacts within 1.17 times their covalent radii and 0.7 Å of both atoms' shortest: Ta–Te 13.9 per nm² at 2.79–3.48 Å", "structure": {"cell_A": [[11.451, 0.0, 0.0], [0.0, 12.539, 0.0], [0.0, 0.0, 35.84]], "symbols": "Te Te Te Te Ta Ir Ir Ta Te Te Te Te Te Te Te Te Ta Ir Ir Ta Te Te Te Te Te Te Te Te Ta Ir Ir Ta Te Te Te Te Te Te Te Te Ta Ir Ir Ta Te Te Te Te Te Te Te Te Ta Ir Ir Ta Te Te Te Te Te Te Te Te Ta Ir Ir Ta Te Te Te Te Ta C Ta Ta C Ta Ta C Ta Ta C Ta Ta C Ta Ta C Ta Ta C Ta Ta C Ta Ta C Ta Ta C Ta Ta C Ta Ta C Ta Ta C Ta Ta C Ta Ta C Ta Ta C Ta Ta C Ta Ta C Ta Ta C Ta Ta C Ta Ta C Ta Ta C Ta Ta C Ta Ta C Ta Ta C Ta Ta C Ta Ta C Ta Ta C Ta Ta C Ta Ta C Ta Ta C Ta Ta C Ta Ta C Ta Ta C Ta Ta C Ta Ta C Ta Ta C Ta Ta C Ta Ta C Ta Ta C Ta", "substrate_atoms": 72, "positions_from_the_learned_potential_A": [[1.91, 2.23, 6.71], [1.91, 8.67, 6.73], [0.0, 5.41, 7.17], [0.0, 11.71, 7.29], [0.0, 2.85, 8.59], [11.45, 9.34, 8.55], [1.91, 0.41, 8.69], [1.91, 6.89, 8.7], [1.91, 10.57, 9.92], [1.91, 4.33, 10.1], [0.0, 1.04, 10.52], [0.0, 7.54, 10.57], [11.43, 10.36, 13.38], [0.05, 3.89, 13.43], [1.71, 7.17, 13.92], [1.86, 0.79, 13.98], [1.77, 9.7, 15.35], [1.92, 3.17, 15.21], [11.45, 12.1, 15.42], [11.33, 5.58, 15.51], [11.37, 2.02, 16.57], [11.31, 8.23, 16.83], [2.05, 11.61, 17.21], [2.01, 4.91, 17.3], [5.73, 2.23, 6.71], [5.72, 8.67, 6.73], [3.82, 5.41, 7.17], [3.82, 11.71, 7.29], [3.82, 2.85, 8.59], [3.82, 9.34, 8.55], [5.73, 0.41, 8.69], [5.73, 6.89, 8.7], [5.72, 10.57, 9.92], [5.73, 4.33, 10.1], [3.82, 1.04, 10.52], [3.82, 7.54, 10.57], [3.74, 10.14, 13.41], [3.81, 3.75, 13.35], [5.78, 6.95, 13.88], [5.76, 0.77, 13.89], [5.85, 9.52, 15.13], [5.76, 3.15, 15.15], [3.82, 12.08, 15.25], [3.59, 5.65, 15.2], [3.93, 1.91, 16.62], [3.8, 8.17, 16.78], [5.67, 11.37, 16.98], [5.64, 5.11, 16.91], [9.54, 2.23, 6.71], [9.54, 8.67, 6.73], [7.64, 5.41, 7.17], [7.63, 11.71, 7.29], [7.64, 2.85, 8.59], [7.63, 9.34, 8.55], [9.54, 0.41, 8.69], [9.55, 6.89, 8.7], [9.54, 10.57, 9.92], [9.54, 4.33, 10.1], [7.64, 1.04, 10.52], [7.64, 7.54, 10.57], [7.67, 10.33, 13.28], [7.64, 3.84, 13.31], [9.58, 7.14, 13.87], [9.57, 0.76, 13.96], [9.5, 9.71, 15.26], [9.55, 3.21, 15.08], [7.65, 12.1, 15.34], [7.87, 5.56, 15.34], [7.69, 1.96, 16.59], [7.7, 8.12, 16.81], [9.39, 11.41, 17.43], [9.46, 4.93, 17.54], [7.52, 9.68, 29.07], [0.34, 9.68, 29.13], [10.29, 11.24, 28.83], [0.48, 9.68, 26.83], [10.4, 11.24, 26.73], [8.85, 9.67, 26.55], [10.62, 11.25, 24.55], [9.08, 9.66, 24.38], [7.53, 11.21, 24.2], [9.3, 9.65, 22.17], [7.75, 11.22, 22.03], [0.47, 11.22, 21.91], [7.84, 11.22, 19.92], [6.37, 0.29, 19.68], [10.65, 9.61, 19.53], [1.8, 8.11, 29.07], [6.07, 8.11, 29.13], [4.57, 9.67, 28.83], [6.21, 8.11, 26.83], [4.67, 9.67, 26.73], [3.12, 8.1, 26.55], [4.9, 9.68, 24.55], [3.35, 8.09, 24.38], [1.81, 9.65, 24.2], [3.58, 8.09, 22.19], [2.03, 9.66, 22.02], [6.2, 9.65, 21.9], [2.17, 9.66, 19.91], [0.6, 11.19, 19.71], [4.86, 8.08, 19.55], [7.52, 6.54, 29.07], [0.34, 6.54, 29.13], [10.29, 8.11, 28.83], [0.48, 6.54, 26.83], [10.4, 8.1, 26.73], [8.85, 6.53, 26.55], [10.62, 8.11, 24.55], [9.08, 6.53, 24.38], [7.53, 8.08, 24.2], [9.29, 6.53, 22.18], [7.75, 8.09, 22.01], [0.48, 8.09, 21.92], [7.83, 8.09, 19.84], [6.34, 9.64, 19.67], [10.66, 6.56, 19.62], [1.8, 4.97, 29.07], [6.07, 4.97, 29.13], [4.57, 6.54, 28.83], [6.21, 4.97, 26.83], [4.67, 6.54, 26.73], [3.12, 4.96, 26.55], [4.9, 6.54, 24.55], [3.35, 4.96, 24.38], [1.81, 6.51, 24.2], [3.57, 4.95, 22.21], [2.02, 6.52, 22.04], [6.2, 6.52, 21.9], [2.15, 6.51, 19.94], [0.72, 8.08, 19.72], [4.92, 4.94, 19.61], [7.52, 3.41, 29.07], [0.34, 3.41, 29.13], [10.29, 4.97, 28.83], [0.48, 3.41, 26.83], [10.4, 4.97, 26.73], [8.85, 3.4, 26.55], [10.62, 4.98, 24.55], [9.08, 3.39, 24.38], [7.53, 4.95, 24.2], [9.29, 3.39, 22.18], [7.74, 4.96, 22.03], [0.47, 4.94, 21.93], [7.85, 4.96, 19.93], [6.35, 6.54, 19.67], [10.65, 3.33, 19.59], [1.8, 1.84, 29.07], [6.07, 1.84, 29.13], [4.57, 3.4, 28.83], [6.21, 1.84, 26.83], [4.67, 3.4, 26.73], [3.12, 1.83, 26.55], [4.9, 3.41, 24.55], [3.35, 1.83, 24.38], [1.81, 3.38, 24.2], [3.57, 1.82, 22.18], [2.03, 3.38, 22.02], [6.2, 3.38, 21.9], [2.14, 3.4, 19.88], [0.59, 4.96, 19.78], [4.86, 1.82, 19.54], [7.52, 0.27, 29.07], [0.34, 0.27, 29.13], [10.29, 1.84, 28.83], [0.48, 0.27, 26.83], [10.4, 1.83, 26.73], [8.85, 0.26, 26.55], [10.62, 1.84, 24.55], [9.08, 0.26, 24.38], [7.53, 1.81, 24.2], [9.3, 0.26, 22.18], [7.75, 1.82, 22.01], [0.49, 1.81, 21.91], [7.83, 1.83, 19.85], [6.36, 3.37, 19.66], [10.64, 0.25, 19.6], [1.8, 11.24, 29.07], [6.07, 11.24, 29.13], [4.57, 0.27, 28.83], [6.21, 11.24, 26.83], [4.67, 0.27, 26.73], [3.12, 11.23, 26.55], [4.9, 0.27, 24.55], [3.35, 11.23, 24.38], [1.81, 0.24, 24.2], [3.57, 11.23, 22.21], [2.02, 0.24, 22.02], [6.21, 0.25, 21.91], [2.14, 0.23, 19.88], [0.68, 1.8, 19.68], [4.91, 11.24, 19.65]], "relaxed_positions_A": [[1.91, 2.23, 6.71], [1.91, 8.67, 6.73], [0.0, 5.41, 7.17], [0.0, 11.71, 7.29], [0.0, 2.85, 8.59], [11.45, 9.34, 8.55], [1.91, 0.41, 8.69], [1.91, 6.89, 8.7], [1.91, 10.57, 9.92], [1.91, 4.33, 10.1], [0.0, 1.04, 10.52], [0.0, 7.54, 10.57], [11.46, 10.41, 13.49], [0.06, 3.92, 13.58], [1.73, 7.2, 14.05], [1.85, 0.83, 14.12], [1.88, 9.75, 15.41], [1.95, 3.19, 15.37], [11.46, 12.12, 15.54], [11.31, 5.6, 15.66], [11.38, 2.06, 16.74], [11.3, 8.33, 16.92], [2.1, 11.62, 17.31], [2.11, 5.03, 17.35], [5.73, 2.23, 6.71], [5.72, 8.67, 6.73], [3.82, 5.41, 7.17], [3.82, 11.71, 7.29], [3.82, 2.85, 8.59], [3.82, 9.34, 8.55], [5.73, 0.41, 8.69], [5.73, 6.89, 8.7], [5.72, 10.57, 9.92], [5.73, 4.33, 10.1], [3.82, 1.04, 10.52], [3.82, 7.54, 10.57], [3.75, 10.23, 13.39], [3.8, 3.7, 13.43], [5.79, 6.99, 13.89], [5.74, 0.8, 13.96], [5.78, 9.57, 15.14], [5.77, 3.14, 15.23], [3.82, 12.09, 15.3], [3.66, 5.65, 15.2], [3.96, 1.91, 16.76], [3.82, 8.17, 16.85], [5.65, 11.33, 17.04], [5.66, 5.12, 16.96], [9.54, 2.23, 6.71], [9.54, 8.67, 6.73], [7.64, 5.41, 7.17], [7.63, 11.71, 7.29], [7.64, 2.85, 8.59], [7.63, 9.34, 8.55], [9.54, 0.41, 8.69], [9.55, 6.89, 8.7], [9.54, 10.57, 9.92], [9.54, 4.33, 10.1], [7.64, 1.04, 10.52], [7.64, 7.54, 10.57], [7.64, 10.33, 13.33], [7.67, 3.82, 13.41], [9.61, 7.16, 13.96], [9.57, 0.76, 14.07], [9.5, 9.76, 15.3], [9.56, 3.18, 15.21], [7.61, 12.09, 15.4], [7.88, 5.57, 15.42], [7.67, 1.94, 16.67], [7.7, 8.15, 16.8], [9.41, 11.38, 17.51], [9.43, 4.97, 17.62], [7.52, 9.65, 29.15], [0.34, 9.64, 29.21], [10.29, 11.21, 28.91], [0.48, 9.64, 26.9], [10.4, 11.21, 26.8], [8.85, 9.64, 26.63], [10.62, 11.21, 24.63], [9.08, 9.63, 24.45], [7.53, 11.18, 24.28], [9.3, 9.61, 22.26], [7.75, 11.19, 22.1], [0.47, 11.19, 21.94], [7.87, 11.17, 19.98], [6.39, 0.24, 19.74], [10.65, 9.57, 19.56], [1.8, 8.08, 29.15], [6.07, 8.08, 29.21], [4.57, 9.64, 28.91], [6.21, 8.08, 26.9], [4.67, 9.64, 26.8], [3.12, 8.07, 26.63], [4.9, 9.65, 24.63], [3.35, 8.06, 24.45], [1.8, 9.62, 24.28], [3.58, 8.07, 22.28], [2.03, 9.64, 22.1], [6.19, 9.61, 21.97], [2.19, 9.62, 19.98], [0.64, 11.16, 19.74], [4.88, 8.03, 19.57], [7.52, 6.51, 29.15], [0.34, 6.51, 29.21], [10.29, 8.08, 28.91], [0.48, 6.51, 26.9], [10.4, 8.07, 26.8], [8.85, 6.5, 26.63], [10.62, 8.08, 24.63], [9.08, 6.5, 24.45], [7.53, 8.05, 24.28], [9.29, 6.5, 22.28], [7.74, 8.05, 22.09], [0.47, 8.08, 21.99], [7.86, 8.06, 19.91], [6.38, 9.61, 19.73], [10.66, 6.53, 19.7], [1.8, 4.94, 29.15], [6.07, 4.94, 29.21], [4.57, 6.51, 28.91], [6.21, 4.94, 26.9], [4.67, 6.5, 26.8], [3.12, 4.93, 26.63], [4.9, 6.51, 24.63], [3.35, 4.93, 24.45], [1.8, 6.48, 24.28], [3.58, 4.92, 22.3], [2.01, 6.49, 22.12], [6.18, 6.48, 21.96], [2.18, 6.5, 20.02], [0.75, 8.05, 19.79], [4.9, 4.9, 19.64], [7.52, 3.38, 29.15], [0.34, 3.37, 29.21], [10.29, 4.94, 28.91], [0.48, 3.37, 26.9], [10.4, 4.94, 26.8], [8.85, 3.37, 26.63], [10.62, 4.94, 24.63], [9.08, 3.36, 24.45], [7.53, 4.91, 24.28], [9.3, 3.34, 22.27], [7.74, 4.92, 22.11], [0.46, 4.92, 21.99], [7.88, 4.92, 19.99], [6.38, 6.49, 19.74], [10.66, 3.31, 19.61], [1.8, 1.81, 29.15], [6.07, 1.81, 29.21], [4.57, 3.37, 28.91], [6.21, 1.81, 26.9], [4.67, 3.37, 26.8], [3.12, 1.8, 26.63], [4.9, 3.38, 24.63], [3.35, 1.79, 24.45], [1.8, 3.35, 24.28], [3.57, 1.79, 22.27], [2.02, 3.35, 22.09], [6.19, 3.35, 21.96], [2.17, 3.35, 19.96], [0.61, 4.92, 19.82], [4.86, 1.78, 19.61], [7.52, 0.24, 29.15], [0.34, 0.24, 29.21], [10.29, 1.81, 28.91], [0.48, 0.24, 26.9], [10.4, 1.8, 26.8], [8.85, 0.23, 26.63], [10.62, 1.81, 24.63], [9.08, 0.23, 24.45], [7.53, 1.78, 24.28], [9.3, 0.22, 22.26], [7.75, 1.79, 22.08], [0.46, 1.78, 21.97], [7.85, 1.8, 19.91], [6.38, 3.34, 19.73], [10.66, 0.24, 19.62], [1.8, 11.21, 29.15], [6.07, 11.21, 29.21], [4.57, 0.24, 28.91], [6.21, 11.21, 26.9], [4.67, 0.23, 26.8], [3.12, 11.2, 26.63], [4.9, 0.24, 24.63], [3.35, 11.2, 24.45], [1.8, 0.21, 24.28], [3.57, 11.21, 22.3], [2.01, 0.22, 22.1], [6.2, 0.22, 21.97], [2.18, 0.22, 19.95], [0.71, 1.78, 19.78], [4.92, 11.2, 19.73]], "largest_force_eV_per_A": 0.041}, "notes_on_the_results": {"warnings": ["TaIrTe₄ has few states at its Fermi level, which its faces, strain or doping can therefore move, and it's calculated without spin–orbit coupling. On this k-mesh its slab shows a gap of 0.13 eV, within which that level is unsure, and the standard errors allow half of it."]}, "run_times": ["structure search with the learned potential PET-MAD and D3 (192 atoms): 179 s on 16 vCPUs (AMD EPYC).", "r²SCAN+rVV10 relaxation of a slab in our DFT code, 3 runs (72 to 192 atoms): 94 to 1,101 s each on 16 vCPUs (AMD EPYC, Intel Xeon).", "r²SCAN+rVV10 single point of a slab in our DFT code (192 atoms): 342 s on 60 vCPUs (Intel Xeon).", "r²SCAN+rVV10 single point of a slab in our DFT code, 2 runs (72 to 120 atoms): 87 to 143 s each on 16 vCPUs (AMD EPYC, Intel Xeon)."]}